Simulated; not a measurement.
{"formula": "Bi4Ge3O12", "space_group": "I-43d", "property": "electric field gradients and quadrupole couplings", "method": {"name": "r²SCAN", "program": "dft", "known_error": "In our tests on 74 crystals, 83 quadrupole couplings of various elements lay typically 10% from the measured ones, and within 25% four times in five, though small ones can be far off."}, "notes": ["The gradients are for atoms at rest. Vzz is the tensor's principal value of largest size. A coupling is the size of eQVzz/h, for the isotope's tabulated quadrupole moment Q (Stone, IAEA, INDC(NDS)-0833, 2021, and for Bi arXiv:2503.19488). The gradients are calculated with harder PAW data than usual, which can change the gradients at elements other than Bi by about a tenth.", "Spin–orbit coupling is left out, which can move the gradients at and beside Bi. In our tests it moved some heavy elements' by next to nothing, and Bi's in Bi₂Se₃ by over half.", "The remaining notes are on the crystal's structure and ground state.", "With spin–orbit coupling a gap in r²SCAN is usually too narrow, so it needn't be nearer the real one than the gap without."], "caution": "The crystal's structure or ground state is in some doubt; see the notes after the results.", "structure": {"cell": {"a": 10.543}, "sites": [["Bi", "16c", 0.0865, 0.0865, 0.0865], ["Ge", "12a", 0.375, 0, 0.25], ["O", "48e", 0.0383, 0.1238, 0.6804]], "relaxed_in": "r²SCAN", "starting_structure": "a measured one from the Crystallography Open Database"}, "values": {"sites": {"Bi": {"Vzz_1e21_V_per_m2": -43.6, "asymmetry": 0.0, "Vzz_axis": "along ⟨111⟩", "isotope": "209Bi", "quadrupole_coupling_size_MHz": 445, "highest_NQR_line_MHz": 74.2}, "Ge": {"Vzz_1e21_V_per_m2": 2.48, "asymmetry": 0.0, "isotope": "73Ge", "quadrupole_coupling_size_MHz": 11.8, "highest_NQR_line_MHz": 1.96}, "O": {"Vzz_1e21_V_per_m2": 9.43, "asymmetry": 0.74, "isotope": "17O", "quadrupole_coupling_size_MHz": 5.84, "highest_NQR_line_MHz": 1.61}}}, "ground_state": {"method": "r²SCAN", "program": "dft", "energy_above_hull_meV_per_atom": 0, "magnetic_order": "none"}, "notes_on_the_results": {"notes": ["By Löwdin's projections, Bi's p orbital along the axis of Vzz holds 0.61 electrons, and the two across it 0.48 each on average. These counts move charge from anions to cations, so they compare only between sites with like neighbours, and to about 0.03 electron. So small an imbalance says little about the gradient.", "The remaining notes are on the crystal's structure and ground state.", "The ground state's band edges weren't searched for again with spin–orbit coupling, so its gap with that may be too wide.", "Without spin–orbit coupling, a wide gap in r²SCAN of an oxide of Bi is typically within about 10% of the measured edge of absorption."]}, "run_times": {"this_property": ["r²SCAN single point with electric field gradients (38 atoms, 4×4×4 k-mesh, 800 eV cutoff): 49 s on 4 vCPUs (AMD EPYC).", "r²SCAN single point (38 atoms, 4×4×4 k-mesh): 24 s on 4 vCPUs (AMD EPYC).", "Together these used 4.9 vCPU-minutes."]}}